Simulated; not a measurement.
{"formula": "RbLaTa2O7", "space_group": "P4/mmm", "property": "infrared spectrum", "method": {"name": "r²SCAN, from the harmonic vibrations at Γ and the Born charges", "program": "dft", "known_error": "In our tests of r²SCAN on 200 measured infrared and Raman lines of 41 crystals, half of the frequencies were within 1.6% and nine in ten within 7%, soft ones worst, but no intensity was compared with a measurement."}, "notes": ["By symmetry, the optical modes are 3A1g + B1g + 4Eg, seen in Raman spectra alone; 5A2u + 6Eu, seen in infrared spectra alone; and B2u, seen in neither.", "Only a few kinds of bond are examined in naming a mode's motion, so it may also stretch others.", "The lines are at their harmonic, transverse frequencies. Stability away from Γ wasn't calculated. Intensities are areas, averaged over directions and for a mole of the formula as it's written. A relative one has the largest as 100, and is null where symmetry forbids the line. Brackets give the direction of the field that is absorbed. Only the main shares of the kinetic energy are given.", "The values leave out spin–orbit coupling.", "The remaining notes are on the crystal's structure and ground state.", "The gap in r²SCAN is typically 20 to 30% too narrow, by our tests."], "caution": "Some of these results are doubtful; see the notes after them.", "values": {"infrared_active_lines": 11, "strongest_line_cm-1": 204, "its_intensity_km_per_mol": 4111, "total_intensity_km_per_mol": 11890, "highest_polar_longitudinal_frequency_cm-1": 923, "lines": [{"frequency_cm-1": 38, "symmetry": "Eu (⊥ c)", "relative_intensity": 0, "raman_active": false, "kinetic_energy": "Rb 87%"}, {"frequency_cm-1": 66, "symmetry": "A2u (∥ c)", "relative_intensity": 2, "raman_active": false, "kinetic_energy": "Rb 87%"}, {"frequency_cm-1": 67, "symmetry": "Eu (⊥ c)", "relative_intensity": 21, "raman_active": false, "kinetic_energy": "La 70%"}, {"frequency_cm-1": 80, "symmetry": "Eg", "relative_intensity": null, "raman_active": true, "kinetic_energy": "Ta 85%"}, {"frequency_cm-1": 112, "symmetry": "A1g", "relative_intensity": null, "raman_active": true, "kinetic_energy": "Ta 84%, O 16%"}, {"frequency_cm-1": 168, "symmetry": "A2u (∥ c)", "relative_intensity": 0, "raman_active": false, "kinetic_energy": "La 72%, Ta 25%"}, {"frequency_cm-1": 187, "symmetry": "Eu (⊥ c)", "relative_intensity": 9, "raman_active": false, "kinetic_energy": "O 100%"}, {"frequency_cm-1": 190, "symmetry": "Eg", "relative_intensity": null, "raman_active": true, "kinetic_energy": "O 98%"}, {"frequency_cm-1": 204, "symmetry": "Eu (⊥ c)", "relative_intensity": 100, "raman_active": false, "kinetic_energy": "O 73%, Ta 26%"}, {"frequency_cm-1": 222, "symmetry": "Eg", "relative_intensity": null, "raman_active": true, "kinetic_energy": "O 89%"}, {"frequency_cm-1": 257, "symmetry": "Eu (⊥ c)", "relative_intensity": 7, "raman_active": false, "kinetic_energy": "O 97%"}, {"frequency_cm-1": 294, "symmetry": "B2u", "relative_intensity": null, "raman_active": false, "kinetic_energy": "O 100%"}, {"frequency_cm-1": 320, "symmetry": "B1g", "relative_intensity": null, "raman_active": true, "kinetic_energy": "O 100%"}, {"frequency_cm-1": 423, "symmetry": "A2u (∥ c)", "relative_intensity": 21, "raman_active": false, "kinetic_energy": "O 83%"}, {"frequency_cm-1": 468, "symmetry": "A1g", "relative_intensity": null, "raman_active": true, "kinetic_energy": "O 92%"}, {"frequency_cm-1": 512, "symmetry": "A2u (∥ c)", "relative_intensity": 9, "raman_active": false, "kinetic_energy": "O 98%"}, {"frequency_cm-1": 644, "symmetry": "Eg", "relative_intensity": null, "raman_active": true, "kinetic_energy": "O 98%", "motion": "stretches Ta–O"}, {"frequency_cm-1": 653, "symmetry": "Eu (⊥ c)", "relative_intensity": 94, "raman_active": false, "kinetic_energy": "O 98%", "motion": "stretches Ta–O"}, {"frequency_cm-1": 861, "symmetry": "A2u (∥ c)", "relative_intensity": 26, "raman_active": false, "kinetic_energy": "O 94%", "motion": "stretches Ta–O"}, {"frequency_cm-1": 930, "symmetry": "A1g", "relative_intensity": null, "raman_active": true, "kinetic_energy": "O 92%", "motion": "stretches Ta–O"}]}, "structure": {"cell": {"a": 3.876, "c": 11.238}, "sites": [["Rb", "1a", 0, 0, 0], ["La", "1b", 0, 0, 0.5], ["Ta", "2h", 0.5, 0.5, 0.2961], ["O", "1d", 0.5, 0.5, 0.5], ["O", "2h", 0.5, 0.5, 0.1375], ["O", "4i", 0, 0.5, 0.3345]], "relaxed_in": "r²SCAN", "starting_structure": "a calculated one from the Materials Project"}, "ground_state": {"method": "r²SCAN", "program": "dft", "energy_above_hull_meV_per_atom": 14, "magnetic_order": "none"}, "notes_on_the_results": {"notes": ["The second strongest line, at 653 cm⁻¹, is 94% as strong as the strongest, so a small error could make them change places.", "The Born charges, as means over directions and each element's atoms, are 1.41 for Rb, 3.96 for La, 5.93 for Ta and −2.46 for O. A line's dipole needn't follow from the mean Born charges, since their principal values run from 2.93 to 4.47 for La and from −5.03 to −1.12 for O."]}, "run_times": {"this_property": ["r²SCAN DFPT Γ-point phonons, permittivity and Born charges with their ground state (11 atoms, 100 k-points, further k-points of its own for the field's response): 32 s on 16 vCPUs (Intel Xeon)."]}}